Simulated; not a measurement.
{"material": "amorphous SiO₂/largely crystalline HfO₂ with an oxide layer of 50% Sr and 50% Ti", "family": "dipole layers between amorphous silica and largely crystalline hafnia", "design": {"dopant": "Sr", "codopant": "Ti", "share": 50}, "added_cations_1e14_per_cm2": {"Sr": 3.63, "Ti": 3.63}, "method": "Learned potentials made this structure. NEP89 quenched the two films, and PET-MAD relaxed them, and then, with every mass set to 25 u, melted the middle of the stack at 5000 K, held it at 3200 K for 4.5 ps, cooled it to 1400 K in 9 ps and then to 100 K, and relaxed it. r²SCAN at 500 eV (PAW, Γ point, dipole correction) then relaxed it for up to 12 steps, towards 0.12 eV/Å. Atoms tagged 0 stayed where the potentials put them, and those tagged 2 moved as one body. The undoped stacks' and crystalline oxides' values were calculated beforehand in the DFT code, with the same PAW files. A threshold shift is the vacuum step of a blank, which is the same stack with a layer of HfO₂, less this stack's.", "check_against_measurements": "This method missed its check: for six elements, differences between mean shifts were 0.32 V off, where 0.25 was allowed and predicting no change gives 0.44. That supports a large change's direction, and not its size. The other quantities are unchecked. Measured with Sr alone, in other stacks: the most negative of five caps of unknown dose (Kirsch et al., Applied Physics Letters, 2008), whose shifts were 0.25 to 0.6 V in size (Sivasubramani et al., VLSI Symposium 2007). Measured with Ti alone, in other stacks: about +0.25 V for 1 nm of its oxide (Maeng et al., Applied Physics Letters 96, 082905, 2010).", "limits": "There is no silicon channel, gate metal or fixed charge, and the layer was put at the interface by hand. The potentials have no explicit long-range electrostatics. PET-MAD's energies favour large dipoles more than r²SCAN's do, so it probably exaggerates differences between layers. The slab's free faces can set its gap. The melt's height is fixed by an assumed volume for each oxide, which the added thickness mostly repeats.", "note": "This is one small glass. Its step scatters from glass to glass by 0.6 to 1.2 V, depending on the layer, so only the mean of many is a prediction. A state's shares are as the DFT code divides it among the atoms, and another division would give other shares.", "zero_of_the_shifts": "The blank only adds HfO₂ to HfO₂, which should shift nothing, yet its vacuum step lies 0.26 ± 0.05 V from that of the stack with no layer, for an unknown cause. So the zero of these shifts is unsure by about that much, and those from the blank were mostly more negative than the measured ones.", "threshold_shift_of_all_cells_V": {"mean": -0.597, "standard_error": 0.075, "cells": 128, "mean_from_the_stack_with_no_layer": -0.332}, "r2SCAN": {"vacuum_step_hafnia_less_silica_eV": 0.702, "slab_gap_eV": 2.451, "highest_filled_state_shares": {"O": 0.94, "Si": 0.0, "Hf": 0.05, "Ti": 0.0, "Sr": 0.01}, "lowest_empty_state_shares": {"O": 0.18, "Si": 0.01, "Hf": 0.0, "Ti": 0.81, "Sr": 0.0}, "threshold_shift_V": -2.119, "largest_force_left_eV_per_angstrom": 0.066, "dopants": {"Sr": {"effective_coordination_number": 6.24, "oxygen_bond_angstrom": 2.528, "share_of_its_oxygens_on_Si": 0.67, "share_of_its_oxygens_on_Hf": 0.44}, "Ti": {"effective_coordination_number": 4.2, "oxygen_bond_angstrom": 1.855, "share_of_its_oxygens_on_Si": 0.56, "share_of_its_oxygens_on_Hf": 0.38}}, "Si_O_Si_bridges": 39, "oxygens_on_one_Si": 18, "O_O_bonds": 0}, "structure_from_the_learned_potentials": {"cell_angstrom": [10.5, 10.5, 29.0], "elements": "O O O O O O Si O O O O O Si Si O O Si O O Si O O Si Si O O O Si O Si Si O O O O O Si O O O Si O O Si Si Si O Si Si Si Si Si O O Si Si O O O O O Si O O Si O O O O O O O Hf O Hf Hf O Hf Hf Hf O Hf O O O O O O O Hf Hf O Hf Hf O O O O Hf O O O Hf O O O O Hf O O O O O Hf O O O Hf Hf Hf O Hf O O O Hf Hf O O O O O O O O O O Hf Hf O O O Hf O Ti O Sr O O O O Sr Ti Ti O Ti O Sr Sr O O O O O", "tags": "11011101000011110100001111110101011001101010001011111001111110011000000121112121222212212121211121221121211211122111211112222122112212222121112211111111111111111111", "positions_angstrom": [[3.766, 5.541, 11.205], [2.3, 1.97, 9.369], [5.738, 10.232, 6.282], [5.913, 1.042, 12.981], [1.4, 0.158, 15.85], [3.498, 0.066, 10.726], [6.43, 6.566, 7.51], [9.926, 5.799, 11.327], [1.25, 0.537, 7.395], [0.655, 1.933, 5.274], [3.642, 8.702, 6.72], [6.142, 5.999, 9.032], [3.331, 6.198, 15.328], [6.962, 6.532, 10.305], [10.059, 1.323, 9.138], [7.517, 0.585, 10.669], [0.728, 7.141, 7.911], [5.205, 1.894, 9.937], [9.621, 7.134, 5.364], [8.644, 1.46, 8.249], [10.139, 5.967, 7.668], [3.02, 0.403, 5.602], [3.526, 4.55, 12.529], [3.324, 2.882, 16.859], [7.098, 2.89, 11.673], [10.017, 3.104, 12.1], [10.465, 9.962, 13.723], [9.848, 7.242, 10.616], [0.461, 9.756, 5.169], [6.073, 2.68, 12.997], [0.999, 1.764, 8.431], [3.422, 5.31, 13.937], [2.16, 6.698, 7.258], [0.585, 7.39, 9.544], [4.727, 3.47, 12.604], [4.944, 6.432, 6.795], [1.363, 0.512, 5.778], [7.71, 2.547, 9.051], [1.844, 2.906, 16.163], [7.773, 0.113, 8.023], [3.725, 1.104, 9.587], [8.379, 9.39, 5.852], [1.717, 4.191, 19.852], [7.14, 9.61, 6.91], [4.124, 10.233, 6.659], [3.674, 7.267, 7.431], [3.04, 7.704, 14.614], [10.28, 2.947, 6.259], [4.115, 7.042, 10.701], [9.548, 8.655, 13.337], [1.327, 0.264, 14.282], [0.84, 3.292, 13.091], [8.307, 7.406, 10.0], [0.056, 8.493, 7.315], [9.87, 8.713, 5.863], [6.811, 1.98, 10.298], [1.068, 1.739, 13.604], [2.534, 9.984, 13.488], [2.148, 3.742, 12.244], [5.053, 9.102, 13.673], [4.683, 6.024, 16.176], [9.252, 5.818, 6.312], [8.962, 2.128, 6.797], [9.994, 7.391, 14.182], [3.496, 8.682, 13.403], [9.746, 4.379, 5.668], [3.961, 7.389, 9.026], [6.796, 8.162, 7.573], [7.65, 5.815, 6.717], [4.055, 0.388, 8.153], [0.745, 3.134, 7.575], [3.453, 8.024, 11.859], [5.2, 6.658, 22.301], [1.982, 6.041, 16.247], [7.24, 2.716, 16.259], [8.671, 5.74, 18.298], [5.2, 2.774, 23.774], [6.92, 8.345, 19.653], [3.45, 4.07, 23.404], [1.672, 0.257, 18.535], [1.7, 2.775, 23.776], [6.952, 9.321, 23.402], [10.45, 0.292, 22.016], [6.95, 2.821, 21.82], [1.669, 6.882, 20.166], [5.203, 8.026, 23.772], [5.2, 10.467, 23.826], [1.743, 1.637, 20.196], [3.448, 2.82, 21.819], [1.736, 5.665, 18.411], [3.45, 9.321, 23.402], [8.682, 4.192, 19.718], [6.948, 4.07, 23.404], [10.461, 3.098, 19.754], [5.174, 9.375, 19.697], [10.498, 4.281, 17.876], [3.45, 0.293, 22.012], [8.73, 9.456, 20.025], [8.698, 6.657, 22.302], [10.454, 8.071, 21.815], [0.055, 6.89, 18.24], [8.98, 6.291, 16.342], [10.451, 9.318, 23.403], [8.974, 1.543, 16.526], [3.452, 5.543, 22.015], [7.321, 5.244, 11.123], [8.74, 1.668, 20.108], [1.7, 6.657, 22.3], [3.029, 9.417, 17.954], [0.481, 4.401, 14.189], [4.76, 2.587, 16.234], [8.701, 8.026, 23.773], [8.7, 10.467, 23.831], [6.896, 3.037, 19.658], [3.172, 1.731, 18.088], [6.61, 0.537, 15.588], [10.451, 2.818, 21.822], [8.679, 0.357, 18.432], [10.42, 8.297, 19.76], [3.513, 2.976, 19.762], [8.321, 5.273, 13.555], [5.202, 1.407, 22.301], [3.452, 8.07, 21.817], [1.7, 5.216, 23.827], [5.2, 5.217, 23.829], [5.213, 5.716, 18.186], [1.7, 1.407, 22.304], [8.702, 2.776, 23.777], [7.006, 4.285, 17.68], [5.216, 4.236, 19.642], [8.697, 5.216, 23.83], [6.949, 5.543, 22.014], [9.039, 3.794, 15.763], [6.954, 8.071, 21.816], [1.7, 8.025, 23.771], [6.953, 0.295, 22.014], [1.701, 10.466, 23.829], [3.477, 8.297, 19.697], [10.449, 4.071, 23.406], [5.166, 1.779, 20.178], [5.231, 6.888, 20.132], [8.73, 6.894, 20.077], [8.702, 1.408, 22.305], [10.448, 5.543, 22.016], [10.466, 2.83, 16.597], [6.815, 3.103, 14.321], [5.143, 0.194, 17.652], [6.919, 6.83, 18.21], [8.033, 9.291, 13.412], [0.171, 1.792, 18.216], [5.734, 7.383, 10.994], [5.608, 9.789, 11.183], [6.503, 10.202, 14.114], [8.736, 4.562, 12.014], [9.913, 8.475, 11.709], [9.549, 5.492, 14.888], [3.453, 6.754, 18.372], [9.759, 0.699, 11.57], [0.823, 8.24, 16.214], [1.656, 9.446, 20.068], [7.281, 9.549, 18.002], [3.39, 4.201, 17.881], [10.436, 9.678, 18.106], [7.012, 1.742, 18.137]]}, "structure_after_r2SCAN": {"cell_angstrom": [10.5, 10.5, 29.0], "elements": "O O O O O O Si O O O O O Si Si O O Si O O Si O O Si Si O O O Si O Si Si O O O O O Si O O O Si O O Si Si Si O Si Si Si Si Si O O Si Si O O O O O Si O O Si O O O O O O O Hf O Hf Hf O Hf Hf Hf O Hf O O O O O O O Hf Hf O Hf Hf O O O O Hf O O O Hf O O O O Hf O O O O O Hf O O O Hf Hf Hf O Hf O O O Hf Hf O O O O O O O O O O Hf Hf O O O Hf O Ti O Sr O O O O Sr Ti Ti O Ti O Sr Sr O O O O O", "tags": "11011101000011110100001111110101011001101010001011111001111110011000000121112121222212212121211121221121211211122111211112222122112212222121112211111111111111111111", "positions_angstrom": [[3.854, 5.448, 11.141], [2.312, 1.991, 9.334], [5.738, 10.232, 6.282], [5.994, 0.942, 12.932], [1.48, 0.055, 15.787], [3.479, 0.071, 10.701], [6.43, 6.566, 7.51], [9.98, 5.719, 11.25], [1.25, 0.537, 7.395], [0.655, 1.933, 5.274], [3.642, 8.702, 6.72], [6.142, 5.999, 9.032], [3.431, 6.075, 15.253], [6.998, 6.476, 10.309], [10.056, 1.321, 9.131], [7.464, 0.526, 10.562], [0.728, 7.141, 7.911], [5.187, 1.916, 9.905], [9.621, 7.134, 5.364], [8.644, 1.46, 8.249], [10.139, 5.967, 7.668], [3.02, 0.403, 5.602], [3.604, 4.44, 12.455], [3.457, 2.726, 16.741], [7.159, 2.805, 11.634], [10.097, 3.014, 12.001], [10.559, 9.858, 13.668], [9.884, 7.176, 10.585], [0.461, 9.756, 5.169], [6.152, 2.582, 12.969], [0.999, 1.764, 8.431], [3.485, 5.216, 13.844], [2.16, 6.698, 7.258], [0.62, 7.373, 9.526], [4.809, 3.367, 12.567], [4.944, 6.432, 6.795], [1.363, 0.512, 5.778], [7.699, 2.55, 9.021], [1.978, 2.767, 16.038], [7.773, 0.113, 8.023], [3.718, 1.12, 9.58], [8.379, 9.39, 5.852], [1.855, 4.009, 19.742], [7.14, 9.61, 6.91], [4.124, 10.233, 6.659], [3.674, 7.267, 7.431], [3.127, 7.599, 14.571], [10.28, 2.947, 6.259], [4.16, 6.968, 10.681], [9.64, 8.557, 13.286], [1.412, 0.172, 14.22], [0.932, 3.183, 12.98], [8.343, 7.339, 9.968], [0.056, 8.493, 7.315], [9.87, 8.713, 5.863], [6.795, 1.954, 10.251], [1.127, 1.632, 13.511], [2.632, 9.899, 13.445], [2.246, 3.612, 12.128], [5.127, 8.99, 13.578], [4.801, 5.901, 16.064], [9.252, 5.818, 6.312], [8.962, 2.128, 6.797], [10.063, 7.279, 14.108], [3.561, 8.581, 13.366], [9.746, 4.379, 5.668], [3.961, 7.389, 9.026], [6.796, 8.162, 7.573], [7.65, 5.815, 6.717], [4.055, 0.388, 8.153], [0.745, 3.134, 7.575], [3.479, 7.95, 11.812], [5.343, 6.465, 22.192], [2.084, 5.893, 16.156], [7.376, 2.572, 16.193], [8.813, 5.564, 18.228], [5.342, 2.581, 23.665], [7.056, 8.159, 19.55], [3.592, 3.877, 23.295], [1.803, 0.085, 18.429], [1.843, 2.581, 23.667], [7.094, 9.128, 23.292], [10.593, 0.098, 21.906], [7.093, 2.627, 21.71], [1.81, 6.706, 20.059], [5.345, 7.833, 23.663], [5.342, 10.273, 23.717], [1.888, 1.455, 20.082], [3.591, 2.626, 21.71], [1.872, 5.498, 18.32], [3.593, 9.127, 23.292], [8.819, 4.007, 19.616], [7.09, 3.877, 23.295], [10.602, 2.916, 19.66], [5.315, 9.184, 19.601], [10.624, 4.111, 17.771], [3.593, 0.099, 21.903], [8.858, 9.28, 19.923], [8.841, 6.463, 22.193], [10.596, 7.878, 21.706], [0.192, 6.724, 18.147], [9.127, 6.14, 16.263], [10.593, 9.125, 23.294], [9.103, 1.387, 16.425], [3.594, 5.35, 21.906], [7.356, 5.169, 11.088], [8.884, 1.484, 19.999], [1.842, 6.463, 22.19], [3.163, 9.252, 17.846], [0.606, 4.321, 14.053], [4.895, 2.441, 16.108], [8.843, 7.832, 23.664], [8.842, 10.274, 23.722], [7.024, 2.854, 19.572], [3.299, 1.576, 17.961], [6.71, 0.388, 15.52], [10.594, 2.625, 21.713], [8.806, 0.174, 18.337], [10.558, 8.13, 19.667], [3.649, 2.8, 19.66], [8.401, 5.17, 13.488], [5.344, 1.214, 22.192], [3.594, 7.876, 21.708], [1.842, 5.023, 23.718], [5.342, 5.023, 23.719], [5.347, 5.554, 18.088], [1.843, 1.213, 22.194], [8.844, 2.582, 23.668], [7.151, 4.119, 17.57], [5.352, 4.052, 19.518], [8.839, 5.023, 23.721], [7.091, 5.349, 21.905], [9.189, 3.634, 15.637], [7.096, 7.878, 21.707], [1.842, 7.832, 23.662], [7.095, 0.101, 21.905], [1.844, 10.272, 23.72], [3.606, 8.122, 19.598], [10.592, 3.877, 23.297], [5.301, 1.595, 20.052], [5.377, 6.699, 20.01], [8.869, 6.713, 19.976], [8.845, 1.214, 22.196], [10.59, 5.349, 21.907], [10.608, 2.666, 16.507], [6.948, 2.994, 14.255], [5.275, 0.034, 17.602], [7.068, 6.649, 18.101], [8.132, 9.222, 13.33], [0.319, 1.629, 18.103], [5.774, 7.334, 10.994], [5.565, 9.748, 11.126], [6.581, 10.076, 14.051], [8.803, 4.478, 11.953], [9.973, 8.404, 11.66], [9.661, 5.335, 14.818], [3.584, 6.578, 18.278], [9.625, 0.645, 11.63], [0.896, 8.089, 16.134], [1.79, 9.274, 19.959], [7.417, 9.367, 17.889], [3.524, 4.038, 17.765], [10.565, 9.515, 18.009], [7.152, 1.572, 18.036]]}, "run_times": ["melt and quench of 2 cells with the learned potential PET-MAD, 64 runs (164 atoms): 2,207 to 5,026 s each on 4 vCPUs (AMD EPYC, Intel Xeon).", "r²SCAN relaxation, 128 runs (164 atoms): 118 to 1,129 s each on 16 vCPUs (AMD EPYC, Intel Xeon).", "HSE06 single point, 4 runs (164 atoms): 443 to 894 s each on 16 vCPUs (AMD EPYC, Intel Xeon)."]}